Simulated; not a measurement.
{"formula": "MoPd4", "space_group": "I4/m", "property": "phonon-limited electrical resistivity", "method": {"name": "Harmonic phonons and their coupling to the electrons by linear response in r²SCAN, without spin–orbit coupling, and then the Boltzmann equation, whose result our own script scales to the converged plasma energy", "program": "dft", "known_error": "In our tests it gave 0.35 to 1.6 times the measured resistivities of 37 compounds, and typically 0.85 times."}, "notes": ["Its metals are perfectly ordered here, and a real alloy of them may not be. The resistivity is the ordered model's. Scattering by disorder is left out, and can far outweigh the phonons', so the disordered alloy's may be many times higher.", "The mesh of phonons stands for a supercell 12 Å wide. The electrons' smearing of 0.4 eV, with which the phonons were calculated, can hide a weak charge-density wave.", "The resistivity that is given without an axis is the inverse of the conductivity's mean over directions, the mean free path is a mean too, and the plasma energy a root mean square.", "In our tests on 20 superconductors, λ in r²SCAN was typically 1.5 times the value inferred from experiment."], "caution": "Some of these results are doubtful; see the notes after them.", "structure": {"cell": {"a": 6.208, "c": 3.843}, "sites": [["Mo", "2a", 0, 0, 0], ["Pd", "8h", 0.2054, 0.3979, 0]], "relaxed_in": "r²SCAN", "starting_structure": "a calculated one from the Open Quantum Materials Database"}, "values": {"resistivity_300K_microohm_cm": 25, "resistivity_by_axis_300K_microohm_cm": {"a": 25, "c": 24}, "resistivity_rise_300K_percent_per_K": 0.36, "resistivity_77K_microohm_cm": 3.8, "resistivity_of_8nm_wire_along_best_of_three_axes_300K_microohm_cm": 39, "current_weighted_mean_free_path_300K_nm": 5.2, "drude_lifetime_300K_fs": 11, "electronic_thermal_conductivity_by_wiedemann_franz_300K_W_per_m_K": 29, "plasma_energy_eV": 4.1, "root_mean_square_fermi_speed_1e6_m_per_s": 0.31, "states_of_both_spins_at_fermi_level_per_eV_per_atom": 1.0, "electron_phonon_coupling_lambda": 0.37, "transport_electron_phonon_coupling": 0.39, "phonon_energy_below_which_half_of_the_transport_coupling_lies_meV": 18}, "ground_state": {"method": "r²SCAN", "program": "dft", "energy_above_hull_meV_per_atom": 11, "magnetic_order": "none"}, "notes_on_the_results": {"notes": ["In μΩ cm, the resistivity is 1207 times the transport coupling, λ_tr, over the square of the plasma energy in eV, times 0.96 for how fully 300 K excites the phonons, and times 0.95 for the rest: the current favours the states that scatter least, and the bands change within kT of the Fermi level. The rise with temperature and the value at 77 K are by Ziman's formula, which at 77 K lay 10 to 80% above the full Boltzmann equation in our tests.", "The wire is a square one along b, the best of three directions at right angles, whose walls scatter every electron diffusely.", "The mean free path isn't scaled to the converged plasma energy, and its convergence with the mesh for the Fermi surface wasn't checked. With an eighth of the points on the mesh for the Fermi surface, the resistivity comes out 1% lower, and changes by up to 3% along single directions, and the wire's differs by 4%. The full mesh's density of states is within 3% of the converged one. The phonons' own mesh wasn't refined. The phonons were calculated directly at none of the wavevectors that would double the primitive cell, so an instability there could be missed.", "The Fermi level lies on a narrow peak, where the density of states is 33% above its mean over about 0.2 eV either way. The smeared phonons don't feel that peak, and scattering would wash it out, so λ may be too high."]}, "run_times": {"this_property": ["r²SCAN single point, 2 runs (5 atoms): 5 s (160 k-points) and 19 s (1,215 k-points) on 4 vCPUs (Intel Xeon).", "r²SCAN relaxation (5 atoms, 500 k-points, 3 steps): 29 s on 4 vCPUs (Intel Xeon).", "r²SCAN DFPT electron–phonon coupling with its ground state, Boltzmann resistivity and Eliashberg equations (5 atoms, 9×9×9 k-mesh, 3×3×3 q-mesh, 22×22×22 fine k- and q-mesh): 61 min on 60 vCPUs (Intel Xeon).", "Together these used 61 vCPU-hours."]}}